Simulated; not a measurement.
{"formula": "GdRhZn", "space_group": "Pnma", "property": "electric field gradients and quadrupole couplings", "method": {"name": "r²SCAN", "program": "dft", "known_error": "In our tests on 74 crystals, none a known magnet or with a U, 83 quadrupole couplings lay typically 10% from the measured ones, but small ones can be far off, and in four salts with nearly degenerate d orbitals Fe's Mössbauer splittings were mostly 1.6 to 3 times too large."}, "notes": ["The gradients are for atoms at rest. Vzz is the tensor's principal value of largest size. A coupling is the size of eQVzz/h, for the isotope's tabulated quadrupole moment Q (Stone, IAEA, INDC(NDS)-0833, 2021).", "Spin–orbit coupling is left out, which can move the gradients at and beside Gd. In our tests it moved some heavy elements' by next to nothing, and Bi's in Bi₂Se₃ by over half.", "The gradient at Gd is less sure than the known error says: in our tests on three metals, Gd's was 0.4 to 1.6 times the measured one.", "The gradients are those of the magnetic state, whose order, uneven filling of the orbitals or slight distortion can give a site a gradient or an asymmetry that the structure's symmetry forbids. Where it makes a site's atoms differ, the largest is given. An NQR line leaves out the hyperfine field of that order, which would split it.", "The remaining notes are on the crystal's structure and ground state.", "r²SCAN can choose the wrong magnetic order in a metal."], "caution": "Some of these results are doubtful; see the notes after them.", "values": {"sites": {"Gd": {"Vzz_1e21_V_per_m2": 5.57, "asymmetry": 0.21, "isotope": "155Gd", "quadrupole_coupling_size_MHz": 171, "highest_NQR_line_MHz": 86.1}, "Rh": {"Vzz_1e21_V_per_m2": -8.01, "asymmetry": 0.78}, "Zn": {"Vzz_1e21_V_per_m2": -2.19, "asymmetry": 0.4, "Vzz_axis": "at 52° to its shortest bond (to Rh)", "isotope": "67Zn", "quadrupole_coupling_size_MHz": 6.46, "highest_NQR_line_MHz": 1.88}}}, "structure": {"cell": {"a": 6.966, "b": 4.034, "c": 8.089}, "sites": [["Gd", "4c", 0.038, 0.25, 0.1853], ["Rh", "4c", 0.2577, 0.25, 0.8783], ["Zn", "4c", 0.136, 0.25, 0.5633]], "relaxed_in": "r²SCAN", "starting_structure": "a calculated one from the Materials Project"}, "ground_state": {"method": "r²SCAN", "program": "dft", "energy_above_hull_meV_per_atom": 0, "magnetic_order": "antiferromagnetic", "kind_of_order_is_decided_in_this_method": false}, "notes_on_the_results": {"notes": ["At Gd and Rh, a coarser mesh of k-points may change the gradient by up to a quarter, or by 0.04 × 10²¹ V/m² where it is small.", "The remaining notes are on the crystal's structure and ground state.", "The magnetic order is undecided, since the lowest states are too close to rank with confidence."]}, "run_times": {"this_property": ["r²SCAN single point with electric field gradients, 2 runs (24 atoms, spin-polarised): 2.0 min (200 k-points) and 4.6 min (400 k-points) on 16 vCPUs (AMD EPYC)."]}}